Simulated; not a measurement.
{"formula": "Gd3MnAlS7", "space_group": "P6_3", "property": "a calculation that gave no result", "of": {"calculation": "a slab", "settings": {"faces": 3, "most_electrons": 3000, "hybrid_electrons": 1650, "states": true, "thickness": 12, "hybrid": true}, "face": "(1 0 -1 1)", "cut": "1 of 2"}, "method": {"name": "a slab, for the crystal as relaxed in r²SCAN", "program": "dft"}, "notes": ["The remaining notes are on the crystal's structure and ground state.", "r²SCAN can choose the wrong magnetic order, or give one to a crystal that really has none."], "caution": "The crystal's structure or ground state is in some doubt; see the notes after the results.", "structure": {"cell": {"a": 9.764, "c": 6.155}, "sites": [["Gd", "6c", 0.1512, 0.3791, 0], ["Mn", "2a", 0, 0, 0.3169], ["Al", "2b", "1/3", "2/3", 0.423], ["S", "2b", "1/3", "2/3", 0.7856], ["S", "6c", 0.1016, 0.2407, 0.582], ["S", "6c", 0.0941, 0.5732, 0.27]], "relaxed_in": "r²SCAN", "starting_structure": "a calculated one from the Materials Project"}, "ground_state": {"method": "r²SCAN", "program": "dft", "energy_above_hull_meV_per_atom": 2, "magnetic_order": "antiferromagnetic"}, "notes_on_the_results": {"notes": ["The slab of (1 0 -1 1) gave no values. A run needed more time or memory than it was given.", "The remaining notes are on the crystal's structure and ground state.", "Without a U, the gap in r²SCAN of a compound with moments on an open d shell can be several times too narrow."]}, "run_times": {"this_calculation": ["The learned potential PET-OMat, first guess at the structure, which DFT may not use (48 atoms): 14 s on 4 vCPUs (AMD EPYC).", "The learned potential PET-OMat, screening and relaxations of candidate slabs, 6 runs: from 10 s (at most 96 atoms) to 6.5 min (at most 96 atoms, 7 faces) on 16 vCPUs, summing to 20 min.", "r²SCAN relaxation in a fixed cell, 4 runs (spin-polarised, cell with vacuum): from 88 s (48 atoms, 6 k-points, 6 steps) to 7.5 min (144 atoms, 3 k-points, 6 steps) on 16 vCPUs (Intel Xeon), summing to 21 min.", "r²SCAN single point, 13 runs (spin-polarised): from 29 s (48 atoms, 4 k-points, cell with vacuum) to 17 min (240 atoms, 4 k-points, cell with vacuum) on 16 vCPUs (Intel Xeon), summing to 54 min.", "r²SCAN single point (240 atoms, 4 k-points, spin-polarised, cell with vacuum): 5.1 min on 32 vCPUs (AMD EPYC).", "r²SCAN single point with band energies, 3 runs (spin-polarised): from 40 s (48 atoms, 8 k-points, bands at 1 k-point) to 15 min (96 atoms, 12 k-points, bands at 17 k-points, cell with vacuum) on 16 vCPUs (Intel Xeon), summing to 31 min.", "HSE06 single point with band energies (48 atoms, 6 k-points, bands at 3 k-points, spin-polarised): 3.5 min on 32 vCPUs (Intel Xeon).", "HSE06 single point (96 atoms, 3 k-points, spin-polarised, cell with vacuum): 13 min on 32 vCPUs (Intel Xeon).", "HSE06 single point (48 atoms, 4 k-points, spin-polarised, cell with vacuum): 3.1 min on 16 vCPUs (Intel Xeon).", "r²SCAN single point, out of memory, 2 runs (240 atoms, 20 k-points, spin-polarised, cell with vacuum): 22 to 75 s each on 16 vCPUs (Intel Xeon).", "Together these used 46 vCPU-hours."]}}